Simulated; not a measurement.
{"formula": "C14H18Cu2N2O14", "space_group": "P-1", "property": "magnetic ground state among collinear orders", "method": {"name": "r²SCAN+rVV10", "program": "dft", "known_error": "On insulators without a U in our tests, it told rightly whether a magnet has a net moment or is an antiferromagnet in 124 of 135, missed measured ordered moments by 0.4 μB on average, and gave an order to 9 of 22 that really have none. Its competing phases and elements may have used one too. Put on one zero, their energies agreed within 0.13 meV per atom in nine of ten, but about one magnetic run in fifty ended in another state."}, "notes": ["The moments are spins alone, and a site's is that within a sphere whose radius is about 0.4 of its atom's shortest bond.", "A label such as O1 counts that element's sites, in the structure's order.", "r²SCAN binds monovalent Cu in oxides too weakly against divalent Cu and the metal, by about 0.1 eV for each Cu atom in our test against measurement. So it makes Cu₂O unstable against CuO and Cu, though the real one is stable.", "Without a U, the gap in r²SCAN+rVV10 of a compound with moments on an open d shell can be several times too narrow."], "caution": "Some of these results are doubtful; see the notes after them.", "values": {"magnetic_order": "antiferromagnetic", "kind_of_order_is_decided_in_this_method": true, "net_moment_μB_per_formula_unit": 0.0, "site_moments_μB": {"N": [0.06, -0.06], "Cu": [0.68, -0.68], "O1": [0.05, -0.05], "O4": [0.05, -0.05]}, "list_of_orders": [{"order": "the ground state's order (spins opposed in all of the Cu–Cu pairs at 5.09 Å, all at 5.34 Å, all at 6.41 Å and all at 6.66 Å)", "energy_meV_per_magnetic_atom": -1.5}, {"order": "spins opposed in none of the Cu–Cu pairs at 5.09 Å, all at 5.34 Å, all at 6.41 Å and all at 6.66 Å", "energy_meV_per_magnetic_atom": -1.4}, {"order": "spins opposed in none of the Cu–Cu pairs at 5.09 Å, all at 5.34 Å, none at 6.41 Å and all at 6.66 Å", "energy_meV_per_magnetic_atom": -1.4}, {"order": "spins opposed in none of the Cu–Cu pairs at 5.09 Å, none at 5.34 Å, none at 6.41 Å and all at 6.66 Å", "energy_meV_per_magnetic_atom": -1.4}, {"order": "parallel spins", "energy_meV_per_magnetic_atom": 0}]}, "structure": {"cell": {"a": 7.175, "b": 8.08, "c": 9.041, "alpha": 72.38, "beta": 78.34, "gamma": 66.54}, "sites": [["N", "2i", 0.0986, 0.0697, 0.0668], ["H", "2i", -0.005, 0.3162, 0.8967], ["H", "2i", 0.1833, 0.8143, 0.2277], ["H", "2i", 0.164, 0.4936, 0.4839], ["H", "2i", 0.173, -0.0031, 0.6091], ["H", "2i", 0.2398, 0.156, 0.4986], ["H", "2i", 0.2846, 0.3826, 0.9181], ["H", "2i", 0.4729, 0.2929, 0.0271], ["H", "2i", 0.4353, 0.0739, 0.6952], ["H", "2i", 0.4765, 0.146, 0.8247], ["Cu", "2i", 0.2159, 0.1738, 0.1781], ["C", "2i", 0.0032, 0.8248, 0.0577], ["C", "2i", 0.1021, 0.8958, 0.1253], ["C", "2i", 0.1468, 0.6521, 0.7054], ["C", "2i", 0.3113, 0.4967, 0.4916], ["C", "2i", 0.3329, 0.5757, 0.6008], ["C", "2i", 0.4497, 0.3382, 0.2726], ["C", "2i", 0.4766, 0.4206, 0.3906], ["O", "2i", 0.0311, 0.8202, 0.6582], ["O", "2i", 0.1024, 0.5458, 0.828], ["O", "2i", 0.2363, 0.0842, 0.6064], ["O", "2i", 0.2905, 0.2945, 0.3001], ["O", "2i", 0.381, 0.2631, 0.9779], ["O", "2i", 0.4227, 0.6798, 0.843], ["O", "2i", 0.4568, 0.9164, 0.2595]], "relaxed_in": "r²SCAN+rVV10", "starting_structure": "a measured one from the Crystallography Open Database"}, "ground_state": {"method": "r²SCAN+rVV10", "program": "dft", "energy_above_hull_meV_per_atom": 152}, "notes_on_the_results": {"notes": ["By their coarse meshes of k-points, the list's energies can be several meV off.", "Spins are opposed in all of the Cu–Cu pairs at 5.09 Å and in all at 5.34 Å. The spins form alternating (001) layers, 3.1 to 5.5 Å apart.", "This is the lowest state found from 17 collinear starts. The list's distances and energies, per Cu, are from rougher runs with fewer k-points, on the structure relaxed from parallel spins. With the two compared states relaxed and with the full k-points, this state lies 1.5 meV per Cu below parallel spins. The list leaves out further states, from −1.4 up."]}}